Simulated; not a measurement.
{"formula": "LiMnAlH6", "space_group": "P2_1/c", "property": "relaxed structure and formation energy", "method": {"name": "r²SCAN", "program": "dft", "known_error": "On compounds other than oxides and halides in our tests, it missed measured formation enthalpies by 0.06 eV per atom and volumes by 1.6% on average. Its competing phases and elements may have used any of our builds. Put on one zero, their energies agreed within 0.13 meV per atom in nine of ten, but about one magnetic run in fifty ended in another state."}, "notes": ["The hull is built from a list of measured and predicted phases of these elements, in the same method. Most of those were relaxed by a learned potential and then loosely by DFT, which in a few left the potential's cell as it was.", "In our tests the cohesive energies of 22 transition metals missed by 0.4 eV per atom on average, and a compound carries its elements' errors in proportion.", "The formation energy leaves out zero-point energy, which matters with so much hydrogen.", "A label such as H1 counts that element's sites, in the structure's order.", "Our list of phases has no other structure of this formula, so none was compared.", "r²SCAN can choose the wrong magnetic order, or give one to a crystal that really has none."], "caution": "Some of these results are doubtful; see the notes after them.", "structure": {"cell": {"a": 4.363, "b": 7.385, "c": 8.888, "beta": 91.27}, "sites": [["Li", "4e", 0.2421, 0.2264, 0.0042], ["Mn", "4e", 0.2269, 0.5904, 0.7498], ["Al", "4e", 0.2662, 0.5737, 0.2425], ["H", "4e", 0.0399, 0.0718, 0.6242], ["H", "4e", 0.0462, 0.0434, 0.1338], ["H", "4e", 0.112, 0.7399, 0.6278], ["H", "4e", 0.3914, 0.7377, 0.8612], ["H", "4e", 0.3923, 0.062, 0.361], ["H", "4e", 0.4974, 0.0564, 0.8694]], "relaxed_in": "r²SCAN", "before_relaxation": {"source": "a calculated one from the Alexandria database", "space_group": "P-31c", "cell": {"a": 4.3, "c": 8.674}, "sites": [["Li", "2b", 0, 0, 0], ["Mn", "2c", "1/3", "2/3", 0.25], ["Al", "2d", "2/3", "1/3", 0.25], ["H", "12i", 0.0335, 0.4226, 0.1222]]}}, "values": {"formation_energy_eV_per_atom": -0.149, "energy_above_hull_meV_per_atom": 31, "cohesive_energy_eV_per_atom": 2.64, "band_gap_eV": 0.89, "gap_is_direct": false, "least_direct_gap_eV": 0.91, "density_g_per_cm3": 2.2, "volume_Å3_per_atom": 7.95, "magnetic_order": "antiferromagnetic", "kind_of_order_is_decided_in_this_method": false, "net_moment_μB_per_formula_unit": 0.0, "dimensions_of_bonding": 3, "is_polar": false, "nearest_neighbours_Å": {"Mn–H": 1.62, "Al–H": 1.77, "Li–H": 1.92}, "neighbours": {"Li": "6 H at 1.92 to 2.13 Å [LiH₆ octahedron, uneven bonds, angles 81 to 100°]", "Mn": "6 H at 1.62 to 1.65 Å and 3 Al (1 at 2.47, 1 at 2.49 and 1 at 2.52 Å) [MnH₆ octahedron, angles 81 to 108°]", "Al": "6 H at 1.77 to 1.83 Å and 3 Mn (1 at 2.47, 1 at 2.49 and 1 at 2.52 Å) [AlH₆ octahedron, angles 80 to 110°]", "H1, H2, H3, H4, H5 and H6": "1 Mn at 1.62 to 1.65 Å, 1 Al at 1.77 to 1.83 Å and 1 Li at 1.92 to 2.13 Å"}, "shortest_distances_of_other_pairs_Å": {"Li–Mn": 3.18, "Li–Al": 3.22, "Li–Li": 3.96}, "lowest_mixture_of_other_formulas": [{"formula": "H2", "share_of_atoms": 0.426}, {"formula": "Li3AlH6", "space_group": "R-3", "share_of_atoms": 0.37, "formation_energy_eV_per_atom": -0.34, "structure_is_from": "the Materials Project"}, {"formula": "MnAl", "space_group": "P4/mmm", "share_of_atoms": 0.111, "formation_energy_eV_per_atom": -0.324, "structure_is_from": "the Materials Project"}, {"formula": "Mn3AlH", "space_group": "P4mm", "share_of_atoms": 0.093, "formation_energy_eV_per_atom": -0.196, "structure_is_from": "our own calculations"}], "energy_above_that_mixture_meV_per_atom": 31}, "notes_on_the_results": {"notes": ["DFT reaches this structure both by itself and after a learned potential has taken the relaxation's first steps. No distortion of lower symmetry was looked for, except any that an order of spins or orbitals brings, so the crystal may be unstable against one.", "The lowest orders lie so close that the rougher and the final runs rank them differently, so the kind of order isn't decided.", "The crystal's relaxation began in space group P-31c with 18 atoms in the primitive cell, and didn't keep that symmetry.", "Through its 6 H, Li shares corners with 6 Mn and 6 Al. Through its 6 H, Mn shares edges with 3 Al, and corners with 6 Li. Through its 6 H, Al shares edges with 3 Mn, and corners with 6 Li.", "The formation energy is relative to bcc Li, antiferromagnetic δ-Mn (lower in r²SCAN than its usual form), fcc Al and H₂ molecules.", "The band gap is indirect, from the zone-boundary point k = (0.5, 0, 0) to a point near k = (0.5, 0.47, −0.44). The least direct gap lies at a point near k = (0.5, 0.43, 0). Here k is in the reciprocal axes of the conventional cell.", "Without a U, the gap in r²SCAN of a compound with moments on an open d shell can be several times too narrow."]}, "run_times": {"relaxation_and_ground_state": ["The learned potential PET-OMat, first guess at the structure, which DFT may not use (18 atoms): 8 s on 4 vCPUs (Intel Xeon).", "r²SCAN single point, 4 runs (18 atoms, spin-polarised): from 6 s (75 k-points) to 11 s (256 k-points, light settings) on 4 vCPUs (AMD EPYC), summing to 30 s.", "r²SCAN single point, 4 runs (spin-polarised, light settings): from 6 s (18 atoms, 256 k-points) to 18 s (36 atoms, 128 k-points) on 16 vCPUs, summing to 42 s.", "r²SCAN relaxation, 4 runs (18 atoms, spin-polarised): from 12 s (147 k-points, 4 steps) to 28 s (324 k-points, 6 steps) on 16 vCPUs, summing to 81 s.", "r²SCAN single point (18 atoms, 256 k-points, light settings): 4 s on 4 vCPUs (AMD EPYC).", "r²SCAN single point, 14 runs (spin-polarised): from 6 s (36 atoms, 128 k-points, light settings) to 40 s (72 atoms, 96 k-points) on 16 vCPUs, summing to 6.3 min.", "r²SCAN relaxation, 2 runs (spin-polarised): 28 s (36 atoms, 72 k-points, 13 steps) and 2.7 min (72 atoms, 36 k-points, 18 steps) on 16 vCPUs (Intel Xeon).", "r²SCAN single point with band energies, 3 runs (36 atoms, 144 k-points, spin-polarised): from 39 s (bands at 24 k-points) to 51 s (bands at 139 k-points) on 16 vCPUs (Intel Xeon), summing to 2.2 min.", "Together these used 3.7 vCPU-hours."]}}